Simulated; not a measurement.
{"formula": "PtAg4Zn5", "space_group": "P4/mmm", "property": "Bader charges", "method": {"name": "r²SCAN, with Bader's analysis of the density", "program": "our DFT code", "known_error": "In our tests on over 100 crystals, our DFT code's and VASP's mean charges of an element differed by 0.01 e in the median, and by about 0.3 e at most, in perchlorates, where our DFT code's match a calculation with all the electrons."}, "notes": ["Sites are numbered by element in the order of the structure's list, and are given only where an element's atoms differ by 0.05 e or more.", "A Bader charge is not an oxidation state: in a salt it's usually smaller, and in an alloy it also counts how the atoms share the space.", "Our own script averages the atoms' charges, and gives any maximum of the density on a bond between two like atoms of a non-metal or metalloid to those atoms.", "Electrons between the atoms, as in an electride, count as an atom's unless the density has a maximum there.", "The values leave out spin–orbit coupling."], "values": {"mean_charges_e": {"Pt": -0.75, "Ag": -0.26, "Zn": 0.36}, "charges_of_unlike_sites_e": {"Zn1": 0.27, "Zn2": 0.49, "Zn3": 0.27}, "mean_basin_volumes_Å3": {"Pt": 18.7, "Ag": 17.6, "Zn": 12.7}}, "structure": {"cell": {"a": 2.891, "c": 18.267}, "sites": [["Pt", "1a", 0, 0, 0], ["Ag", "2g", 0, 0, 0.1961], ["Ag", "2g", 0, 0, 0.3988], ["Zn", "1d", 0.5, 0.5, 0.5], ["Zn", "2h", 0.5, 0.5, 0.0923], ["Zn", "2h", 0.5, 0.5, 0.2977]], "relaxed_in": "r²SCAN", "starting_structure": "a calculated one from the Alexandria database"}, "ground_state": {"method": "r²SCAN", "program": "our DFT code", "energy_above_hull_meV_per_atom": 51, "magnetic_order": "none"}, "run_times": {"this_property": ["Our DFT code, r²SCAN single point with Bader charges (10 atoms, 576 k-points): 27 s on 4 vCPUs (AMD EPYC)."]}}